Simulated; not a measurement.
{"formula": "SrMg3TiN4", "space_group": "I4_1/a", "property": "point defect", "of": {"defect": "Mg on Sr's site"}, "method": {"name": "HSE06 supercell at one k-point, with the atoms held where r²SCAN left them after a search in PBEsol, and corrected for its size", "program": "VASP 6.6.1, with our DFT code for the band gap and the permittivities, and pydefect 0.10.1 for the correction", "known_error": "This sort of defect wasn't checked systematically, but donors' levels deeper than 0.1 eV were 0.3 eV from measured ones on average, and anion vacancies' 0.5 eV; it binds localised holes less deeply than our study in r²SCAN, by up to 2 eV in the widest gaps."}, "notes": ["Charges from +2 to −2 were calculated, in a supercell of 72 atoms whose images lie 10.8 Å apart. There, at one mean-value k-point, away from Γ, VASP relaxed 18 defect structures with PBEsol, and then, with r²SCAN, the best at each charge that the defect held. A relaxation stops, often at its first step in the second functional, once it is predicted to gain under 4 meV more in the first or 8 meV in the second, and that gain is counted. One that runs out of steps may have up to 50 meV left. The size correction (after Kumagai and Oba) uses a static permittivity of 15 to 22 by axis.", "An electron that might trap itself beside it wasn't sought. This Mg has its usual valence at a charge of 0, so at −2 the last electrons may be trapped on the host's atoms beside it. Only the nearest neighbours are listed, so longer bonds may be left out.", "The remaining notes are on the crystal's structure and ground state.", "The gap in r²SCAN is typically 20 to 30% too narrow, by our tests."], "caution": "Some of these results are doubtful; see the notes after them.", "structure": {"origin_choice": 2, "cell": {"a": 11.845, "c": 13.731}, "sites": [["Sr", "16f", 0.2446, 0.0042, 0.3155], ["Mg", "16f", 0.0158, 0.4021, 0.8177], ["Mg", "16f", 0.023, 0.4083, 0.5596], ["Mg", "16f", 0.0237, 0.4078, 0.0626], ["Ti", "16f", 0.0273, 0.4205, 0.31], ["N", "16f", 0.0631, 0.0862, 0.4276], ["N", "16f", 0.0657, 0.0787, 0.1943], ["N", "16f", 0.0758, 0.0759, 0.6864], ["N", "16f", 0.0848, 0.0837, 0.9422]], "relaxed_in": "r²SCAN", "starting_structure": "a guess, made by putting other elements into another crystal's structure, and relaxing or resizing it with learned potentials"}, "values": {"host_band_gap_eV": 3.59, "stable_charges": [1, 0, -1, -2], "transition_levels": [{"charges": "+1/0", "above_valence_band_eV": 0.15, "below_conduction_band_eV": 3.45}, {"charges": "0/-1", "above_valence_band_eV": 3.34, "below_conduction_band_eV": 0.26}, {"charges": "-1/-2", "above_valence_band_eV": 3.54, "below_conduction_band_eV": 0.06}]}, "ground_state": {"method": "r²SCAN", "program": "our DFT code", "energy_above_hull_meV_per_atom": 0, "magnetic_order": "none"}, "notes_on_the_results": {"notes": ["VASP then ran HSE06 on four of the defect's structures and on the perfect cell, with the atoms held. Those are the states that were stable in r²SCAN or might become so, and the hybrid hasn't tested any other charge. The valence-band top is the perfect cell's highest level, moved by r²SCAN's step from its k-point to the true top, and the gap of 3.6 eV is HSE06's by our DFT code.", "As the Fermi level rises through the gap, the defect's charge goes from +1 to 0, then −1, then −2. (+1/0) lies 0.15 eV above the valence-band top and 3.45 eV below the conduction-band bottom. (0/−1) lies 3.34 eV above the valence-band top and 0.26 eV below the conduction-band bottom. (−1/−2) lies 3.54 eV above the valence-band top and 0.06 eV below the conduction-band bottom.", "Counting from the valence-band top, the study from r²SCAN's energies, in the same gap, has (+1/0) at 0.28 eV; (0/−1) at 3.31 eV. That study's energy at a charge of +1 isn't plain r²SCAN's, whose self-interaction tends to spread a carrier. The trapped hole's energy is taken from its orbital, as calculated in the same structure without that carrier.", "At a charge of 0, it has 5 N at 2.26 to 2.94 Å, 3 Mg at 2.83 to 3.38 Å and 2 Ti at 3.20 to 3.37 Å, where Sr had 8 N at 2.76 to 3.10 Å, 3 Mg at 3.34 Å and 3 Ti at 3.34 Å (of which 1 Ti is now 3.64 Å away and 3 N are now 3.16 to 3.82 Å away), and lies 0.7 Å off the site. At a charge of −1, with one unpaired electron, it has 4 N at 2.23 to 2.56 Å, 2 Mg at 2.91 to 3.01 Å and 2 Ti at 3.07 to 3.35 Å, where Sr had 8 N at 2.76 to 3.10 Å, 3 Mg at 3.34 Å and 3 Ti at 3.34 Å (of which 1 Mg is now 3.71 Å away, 1 Ti is now 3.85 Å away and 4 N are now 3.35 to 3.81 Å away), and lies 0.9 Å off the site. At a charge of +1, with one unpaired electron and 57% of the atoms' spin on two N, it has 4 N at 2.24 to 2.74 Å, 3 Mg at 2.74 to 3.46 Å and 2 Ti at 3.09 to 3.34 Å, where Sr had 8 N at 2.76 to 3.10 Å, 3 Mg at 3.34 Å and 3 Ti at 3.34 Å (of which 1 Ti is now 3.92 Å away and 4 N are now 3.20 to 3.85 Å away), and lies 0.8 Å off the site. At a charge of −2, it has 4 N at 2.16 to 2.89 Å, 2 Mg at 2.85 to 2.99 Å and 2 Ti at 3.19 to 3.24 Å, where Sr had 8 N at 2.76 to 3.10 Å, 3 Mg at 3.34 Å and 3 Ti at 3.34 Å (of which 1 Mg is now 3.57 Å away, 1 Ti is now 3.87 Å away and 4 N are now 3.24 to 3.77 Å away), and lies 0.8 Å off the site.", "That near the conduction-band bottom, and at so high a charge, (−1/−2) may not lie in the gap at all, given the error of the correction for the cell's size.", "The charge −1 is stable by only 0.10 eV, which is within this method's error, so it may not be stable at all. HSE06 often makes so wide a gap too narrow, by a few tenths of an eV or, in the widest, by over 2 eV, so levels may lie further from one edge or both than is given, and one just inside the true gap may be missed."]}, "run_times": {"this_property": ["Our DFT code, r²SCAN single point (72 atoms, 16 k-points): 14 s on 16 vCPUs (Intel Xeon).", "Our DFT code, HSE06 single point with band energies (72 atoms, 2×2×2 k-mesh, bands at 2 k-points): 4.5 min on 32 vCPUs (Intel Xeon).", "Our DFT code, r²SCAN single point with band energies (72 atoms, 3×3×3 k-mesh, bands at 4 k-points): 13 s on 16 vCPUs (AMD EPYC).", "Our DFT code, r²SCAN DFPT Γ-point phonons, permittivity and Born charges with their ground state (72 atoms, 16 k-points, further k-points of its own for the field's response): 10 min on 16 vCPUs (Intel Xeon).", "pydefect, finite-size charge corrections, 28 runs: 2 to 3 s each on 4 vCPUs, summing to 59 s.", "Its runs, timed or not, include those on the perfect crystal, and the semilocal search for the defect's structures."]}}